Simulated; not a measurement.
{"formula": "CaAu2BiSb", "space_group": "P2_1/m", "property": "orbital make-up of the electronic states", "method": {"name": "r²SCAN+rVV10, with Löwdin's projections of the states", "program": "our DFT code", "known_error": "In our tests on 61 crystals, our DFT code and VASP agreed within 0.05 eV on a centre and 1 point on a share nine times in ten, but another choice of orbitals often changes a share by 10 to 60% of itself, and typically moves a centre by 0.1 eV, or by 0.3 for an early metal's d and 0.7 for a metal's p."}, "notes": ["Our DFT code projects the states on free atoms' orbitals, made orthogonal by Löwdin's method, and our own script averages over energy, so counts and shares are approximate.", "A shell's centre is the mean energy of the middle 80% of its filled states, over all its element's atoms, and its marks are the means around their 10% and 90% points. Its count includes its share of the bonds, so a formally empty shell has one too.", "Energies are from the Fermi level, and states are counted down to −12 eV, or −17 for Bi 6s, Bi 6p, Sb 5s and Sb 5p. A shell may have gaps between its marks, so its centre is a mean and needn't be a level. Weight in a distant band can pull a mark far out, and the centre too.", "Densities of states are of both spins, and are converged to about 5%, except beside narrow peaks and in dips. Those at the Fermi level are averaged over about 0.1 eV, so beside a steep edge they take in its tail.", "The rest of the states lies in shells that aren't named, such as most elements' outer s, or in no orbital, as between the atoms. Most metals' empty p shells aren't projected on, so their neighbours' counts and shares take in part of that weight.", "The empty d shell of Ca is projected on for the shares, and not for the counts.", "The d shell of Ca is wide enough to take in part of the neighbours' states, so its weight at the Fermi level can be too high.", "These states are calculated without spin–orbit coupling, which would split Au 5d, Bi 6p and Sb 5p."], "caution": "The crystal's structure or ground state is in some doubt; see the notes after the results.", "values": {"filled_shells": {"Au 5d": {"electrons_per_atom": 9.7, "centre_eV": -5.1, "lower_mark_eV": -6.2, "upper_mark_eV": -3.8}, "Bi 6s": {"electrons_per_atom": 1.9, "centre_eV": -11.24, "lower_mark_eV": -12.9, "upper_mark_eV": -5.7}, "Bi 6p": {"electrons_per_atom": 3.5, "centre_eV": -3.17, "lower_mark_eV": -6.6, "upper_mark_eV": -0.9}, "Sb 5s": {"electrons_per_atom": 1.8, "centre_eV": -10.0, "lower_mark_eV": -11.3, "upper_mark_eV": -4.0}, "Sb 5p": {"electrons_per_atom": 4.1, "centre_eV": -3.47, "lower_mark_eV": -6.5, "upper_mark_eV": -1.0}}, "states_at_the_fermi_level_per_eV_per_atom": 0.17, "mean_states_per_eV_per_atom_in_ranges_from_the_fermi_level": {"−1.5 to 0 eV": 0.32, "−0.3 to 0 eV": 0.14, "0 to 0.3 eV": 0.2, "0 to 1.5 eV": 0.43}, "shares_at_the_fermi_level_percent": {"Bi 6p": 38, "Sb 5p": 22, "Ca 3d": 11, "Au 5d": 10, "Bi 6s": 4, "Sb 5s": 1, "the rest": 14}, "states_at_the_fermi_level_per_eV_per_atom_of_its_element": {"Ca 3d": 0.091, "Au 5d": 0.043, "Bi 6s": 0.034, "Bi 6p": 0.32, "Sb 5s": 0.012, "Sb 5p": 0.18}}, "structure": {"cell": {"a": 4.807, "b": 4.627, "c": 11.576, "beta": 89.08}, "sites": [["Ca", "2e", 0.2522, 0.25, 0.2806], ["Au", "2e", 0.0497, 0.25, 0.8333], ["Au", "2e", 0.8373, 0.25, 0.475], ["Bi", "2e", 0.7111, 0.25, 1.0271], ["Sb", "2e", 0.3188, 0.25, 0.632]], "relaxed_in": "r²SCAN+rVV10", "starting_structure": "a calculated one from the Open Quantum Materials Database"}, "ground_state": {"method": "r²SCAN+rVV10", "program": "our DFT code", "energy_above_hull_meV_per_atom": 73, "magnetic_order": "none"}, "notes_on_the_results": {"notes": ["Within 1.5 eV of the Fermi level the density of states, per eV and atom and averaged over about 0.1 eV, is highest (0.72) at +1.30 eV. Within 1.5 eV of the Fermi level it is lowest (0.13) at −0.20 eV.", "The remaining notes are on the crystal's structure and ground state.", "The crystal's relaxation moved far from the starting structure."]}, "run_times": {"this_property": ["Our DFT code, r²SCAN+rVV10 single point with density of states, 2 runs (10 atoms, 192 k-points, 1,176-point k-mesh for the density of states): 90 s to 1.7 min each on 16 vCPUs (Intel Xeon).", "Of these, the runs added for the analysis of the shells (methods run: r²SCAN+rVV10) used 24 vCPU-minutes.", "Of these, the runs added for the analysis of the Fermi level (methods run: r²SCAN+rVV10) used 27 vCPU-minutes.", "A calculation may also rest on runs that weren't added for it."]}}